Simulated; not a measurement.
{"formula": "Pd6InAs", "space_group": "P4/mmm", "property": "plasma frequency and Fermi velocity", "method": {"name": "r²SCAN", "program": "The DFT code and BoltzTraP2 26.3.1", "known_error": "In our tests on 28 metals, its plasma frequencies missed the measured ones by 13% in the median and were mostly too high, most of all in the magnets Fe and FeSn, at 1.7 and 2.6 times the measured."}, "notes": ["BoltzTraP2 interpolated the bands from 400 irreducible k-points. The sums over the Fermi surface are at 300 K, without spin–orbit coupling. The plasma frequency is Drude's, unscreened. All electrons are taken to have one mean free path λ, which isn't calculated. Correlations that make electrons heavier are left out."], "structure": {"cell": {"a": 3.951, "c": 7.943}, "sites": [["Pd", "1a", 0, 0, 0], ["Pd", "1b", 0, 0, 0.5], ["Pd", "4i", 0, 0.5, 0.2584], ["In", "1c", 0.5, 0.5, 0], ["As", "1d", 0.5, 0.5, 0.5]], "relaxed_in": "r²SCAN", "starting_structure": "a calculated one from the Alexandria database"}, "values": {"plasma_frequency_eV": 2.56, "rms_fermi_velocity_1e5_m_per_s": 3.81, "resistivity_times_mean_free_path_1e-16_ohm_m2": 35.0, "lowest_plasma_frequency_eV": 2.51, "highest_plasma_frequency_eV": 2.59, "resistivity_times_mean_free_path_along_best_axis_1e-16_ohm_m2": 34.1, "resistivity_times_mean_free_path_along_worst_axis_1e-16_ohm_m2": 37.0}, "ground_state": {"method": "r²SCAN", "program": "dft", "energy_above_hull_meV_per_atom": 107, "magnetic_order": "none"}, "notes_on_the_results": {"notes": ["The plasma frequency is 2.59 eV in the ab plane and 2.51 along c, with a root mean square of 2.56. On their own k-mesh, these sums have 0.27 states per eV and atom at the Fermi level.", "The resistivity times λ is 34.1 × 10⁻¹⁶ Ω m² in the ab plane and 37.0 along c, with a harmonic mean of 35.0."]}, "run_times": {"this_property": ["r²SCAN single point with band energies, 2 runs (8 atoms, 384 k-points): 24 s (bands at 72 k-points) and 36 s (bands at 165 k-points) on 4 vCPUs (Intel Xeon).", "r²SCAN single point with band energies, 3 runs (8 atoms, 384 k-points): from 15 s to 17 s (both of those: bands at 320 k-points) on 16 vCPUs (Intel Xeon), summing to 48 s.", "BoltzTraP2, band interpolation and Boltzmann transport, 3 runs (8 atoms, 6 bands): from 3 s (72 irreducible k-points) to 5 s (400 irreducible k-points) on 4 vCPUs (AMD EPYC), summing to 12 s.", "Together these used 18 vCPU-minutes."]}}